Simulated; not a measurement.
{"formula": "Cs3KCu2F9", "space_group": "P-3m1", "property": "relaxed structure and formation energy", "method": {"name": "r²SCAN", "program": "dft", "known_error": "On oxides and halides in our tests, it missed measured formation enthalpies by 0.07 eV per atom and volumes by 1% on average. Its competing phases and elements may have used any of our builds. Put on one zero, their energies agreed within 0.13 meV per atom in nine of ten, but about one magnetic run in fifty ended in another state."}, "notes": ["A learned potential took the relaxation's first steps, and DFT finished it. No distortion of lower symmetry was looked for, except any that an order of spins or orbitals brings, so the crystal may be unstable against one.", "The hull is built from a list of measured and predicted phases of these elements, in the same method. Most of those were relaxed by a learned potential and then loosely by DFT, which in a few left the potential's cell as it was.", "In our tests the cohesive energies of 22 transition metals missed by 0.4 eV per atom on average, and a compound carries its elements' errors in proportion.", "A label such as Cs1 counts that element's sites, in the structure's order.", "The formation energy is relative to bcc Cs, bcc K, fcc Cu and F₂ molecules.", "Our list of phases has no other structure of this formula, so none was compared.", "Its gap is called direct or indirect in the zone of the magnetic cell, which is twice as large as the crystal's primitive cell and folds its bands.", "r²SCAN can choose the wrong magnetic order, or give one to a crystal that really has none."], "caution": "Some of these results are doubtful; see the notes after them.", "structure": {"cell": {"a": 6.131, "c": 7.662}, "sites": [["Cs", "1a", 0, 0, 0], ["Cs", "2d", "1/3", "2/3", 0.3402], ["K", "1b", 0, 0, 0.5], ["Cu", "2d", "1/3", "2/3", 0.8552], ["F", "3e", 0.5, 0, 0], ["F", "6i", 0.1873, 0.8127, 0.7088]], "relaxed_in": "r²SCAN", "before_relaxation": {"source": "a calculated one from the Alexandria database", "space_group": "P-3m1", "cell": {"a": 6.25, "c": 7.78}, "sites": [["Cs", "1a", 0, 0, 0], ["Cs", "2d", "1/3", "2/3", 0.3344], ["K", "1b", 0, 0, 0.5], ["Cu", "2d", "1/3", "2/3", 0.8519], ["F", "3e", 0.5, 0, 0], ["F", "6i", 0.187, 0.813, 0.7065]]}}, "values": {"formation_energy_eV_per_atom": -2.475, "energy_above_hull_meV_per_atom": 43, "cohesive_energy_eV_per_atom": 3.71, "band_gap_eV": 0.53, "gap_is_direct": false, "least_direct_gap_eV": 0.55, "density_g_per_cm3": 4.9, "volume_Å3_per_atom": 16.63, "magnetic_order": "antiferromagnetic", "kind_of_order_is_decided_in_this_method": true, "net_moment_μB_per_formula_unit": 0.0, "dimensions_of_bonding": 3, "is_polar": false, "nearest_neighbours_Å": {"Cu–F": 1.91, "K–F": 2.55, "Cs–F": 2.99}, "neighbours": {"Cs1": "12 F (6 at 2.99 and 6 at 3.07 Å) [CsF₁₂ cuboctahedron]", "Cs2": "12 F (6 at 3.10, 3 at 3.15 and 3 at 3.22 Å) [distorted CsF₁₂ cuboctahedron]", "K": "6 F at 2.55 Å [KF₆ octahedron, angles 85 to 95°]", "Cu": "6 F (3 at 1.91 and 3 at 2.09 Å) [CuF₆ octahedron, angles 88 to 94°]", "F1": "2 Cu at 2.09 Å (180° apart) and 4 Cs (2 at 3.07 and 2 at 3.15 Å)", "F2": "1 Cu at 1.91 Å, 1 K at 2.55 Å and 4 Cs (1 at 2.99, 2 at 3.10 and 1 at 3.22 Å)"}, "shortest_distances_of_other_pairs_Å": {"Cs–Cu": 3.71, "Cs–K": 3.75}, "lowest_mixture_of_other_formulas": [{"formula": "Cs2KCuF6", "space_group": "Fm-3m", "share_of_atoms": 0.667, "formation_energy_eV_per_atom": -2.6, "structure_is_from": "the Materials Project"}, {"formula": "CsCuF3", "space_group": "I4/mcm", "share_of_atoms": 0.333, "formation_energy_eV_per_atom": -2.352, "structure_is_by_analogy": true}], "energy_above_that_mixture_meV_per_atom": 43}, "notes_on_the_results": {"notes": ["Through its 6 F, Cu shares corners with 3 Cu (Cu–F–Cu 180°). That count leaves out Cs and K.", "In its magnetic order, a distortion strains the crystal by up to 2.1% and shifts atoms by up to 0.06 Å, which is averaged out in the structure that is given. Before that averaging, Cu has 6 F at 1.88 to 2.15 Å.", "Without a U, the gap in r²SCAN of a compound with moments on an open d shell can be several times too narrow."]}, "run_times": {"relaxation_and_ground_state": ["The learned potential PET-MAD, first guess at the structure, which DFT may not use (15 atoms): 7 s on 4 vCPUs (AMD EPYC).", "r²SCAN single point, 10 runs (15 atoms): from 10 s (100 k-points, light settings) to 37 s (4×4×4 k-mesh, spin-polarised, light settings) on 4 vCPUs (Intel Xeon), summing to 3.9 min.", "r²SCAN single point, 14 runs (spin-polarised): from 5 s (30 atoms, 50 k-points, light settings) to 29 s (30 atoms, 72 k-points, light settings) on 16 vCPUs, summing to 3.4 min.", "r²SCAN relaxation, 5 runs (spin-polarised): from 14 s (15 atoms, 144 k-points, 5 steps) to 44 s (15 atoms, 144 k-points, 9 steps) on 16 vCPUs, summing to 2.0 min.", "r²SCAN single point with band energies, 2 runs (30 atoms, 72 k-points, spin-polarised): 63 s (bands at 64 k-points) and 76 s (bands at 91 k-points) on 16 vCPUs.", "Together these used 2.3 vCPU-hours."]}}